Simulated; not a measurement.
{"formula": "Li2FeO3", "space_group": "C2/m", "property": "relaxed structure and formation energy", "method": {"name": "r²SCAN+U (U = 2.5 eV on Fe)", "program": "dft", "known_error": "On oxides and halides with a U in our tests, it missed measured formation enthalpies by 0.03 eV per atom and volumes by 1% on average. Its competing phases and elements may have used any of our builds. Put on one zero, their energies agreed within 0.13 meV per atom in nine of ten, but about one magnetic run in fifty ended in another state."}, "notes": ["A learned potential took the relaxation's first steps, and DFT finished it. No distortion of lower symmetry was looked for, except any that an order of spins or orbitals brings, so the crystal may be unstable against one.", "The hull is built from a list of measured and predicted phases of these elements, in the same method. Most of those were relaxed by a learned potential and then loosely by DFT, which in a few left the potential's cell as it was.", "The energies of the metals with a U, and of O₂, F₂ and Cl₂, each have a shift that is fitted to measured formation enthalpies.", "A label such as Li1 counts that element's sites, in the structure's order.", "The formation energy is relative to bcc Li, Fe's fitted energy and O₂'s fitted energy.", "Its gap is called direct or indirect in the zone of the magnetic cell, which is twice as large as the crystal's primitive cell and folds its bands.", "In our tests on oxides, the gap in r²SCAN with a U missed measured ones by 0.5 eV on average, and was about as often too wide as too narrow.", "r²SCAN+U can choose the wrong magnetic order, or give one to a crystal that really has none."], "caution": "Some of these results are doubtful; see the notes after them.", "structure": {"cell": {"a": 5.202, "b": 8.362, "c": 5.172, "beta": 113.7}, "sites": [["Li", "2a", 0, 0, 0], ["Li", "2d", 0, 0.5, 0.5], ["Li", "4g", 0, 0.3351, 0], ["Fe", "4h", 0, 0.1708, 0.5], ["O", "4i", 0.2091, 0, 0.7317], ["O", "8j", 0.239, 0.3207, 0.7277]], "relaxed_in": "r²SCAN+U (U = 2.5 eV on Fe)", "before_relaxation": {"source": "a calculated one from the Materials Project", "space_group": "C2/m", "cell": {"a": 5.154, "b": 8.32, "c": 5.15, "beta": 113.34}, "sites": [["Li", "2a", 0, 0, 0], ["Li", "2d", 0, 0.5, 0.5], ["Li", "4g", 0, 0.3368, 0], ["Fe", "4h", 0, 0.1714, 0.5], ["O", "4i", 0.2118, 0, 0.7301], ["O", "8j", 0.2369, 0.3209, 0.7307]]}}, "values": {"formation_energy_eV_per_atom": -1.857, "energy_above_hull_meV_per_atom": 1, "band_gap_eV": 1.11, "gap_is_direct": false, "least_direct_gap_eV": 1.14, "density_g_per_cm3": 3.8, "volume_Å3_per_atom": 8.58, "magnetic_order": "antiferromagnetic", "kind_of_order_is_decided_in_this_method": true, "net_moment_μB_per_formula_unit": 0.0, "dimensions_of_bonding": 3, "is_polar": false, "nearest_neighbours_Å": {"Fe–O": 1.82, "Li–O": 2.0}, "neighbours": {"Li1": "6 O (2 at 2.08 and 4 at 2.13 Å) [LiO₆ octahedron, angles 86 to 94°]", "Li2": "6 O (4 at 2.00 and 2 at 2.28 Å) [LiO₆ octahedron, uneven bonds, angles 83 to 97°]", "Li3": "6 O (2 at 2.00, 2 at 2.10 and 2 at 2.23 Å) [LiO₆ octahedron, uneven bonds, angles 82 to 99°]", "Fe": "6 O (2 at 1.82, 2 at 1.90 and 2 at 2.13 Å) [FeO₆ octahedron, uneven bonds, angles 83 to 93°]", "O1": "2 Fe at 1.90 Å and 4 Li (1 at 2.08, 2 at 2.10 and 1 at 2.28 Å)", "O2": "2 Fe at 1.82 and 2.13 Å and 4 Li (2 at 2.00, 1 at 2.13 and 1 at 2.23 Å)"}, "shortest_distances_of_other_pairs_Å": {"Li–Fe": 2.75, "Li–Li": 2.76, "Fe–Fe": 2.86}, "lowest_mixture_of_other_formulas": [{"formula": "Li3FeO4", "space_group": "P2/c", "share_of_atoms": 0.667, "formation_energy_eV_per_atom": -1.812, "structure_is_by_analogy": true}, {"formula": "LiFeO2", "space_group": "I4_1/amd", "share_of_atoms": 0.333, "formation_energy_eV_per_atom": -1.949, "structure_is_from": "the Materials Project"}], "energy_above_that_mixture_meV_per_atom": 1}, "notes_on_the_results": {"notes": ["Through their 6 O, Li1 and Li3 each share edges with 8 Li and 4 Fe, and corners with 2 Li (Li–O–Li 171 to 172°) and 4 Fe. Through its 6 O, Li2 shares edges with 6 Li and 6 Fe, and corners with 6 Li (Li–O–Li 171 to 172°). Through its 6 O, Fe shares edges with 9 Li and 3 Fe, and corners with 6 Li.", "Another structure of this formula, one from the Materials Project in space group P-1, lies 3 meV per atom below the crystal, which counts as a tie, and has nearly the same volume.", "Occupations of the d shells' natural orbitals, out of 1 for each spin, with U = 2.5 eV on Fe: Fe, majority 1.00 × 3, 0.99, 0.69 and minority 0.38, 0.30, 0.18, 0.15 × 2.", "The electrons with a U may settle in several states, and this is the lowest that a search found in this cell."]}, "run_times": {"relaxation_and_ground_state": ["The learned potential PET-OMat, first guess at the structure, which DFT may not use (12 atoms): 8 s on 4 vCPUs (Intel Xeon).", "r²SCAN+U single point, 14 runs: from 7 s (12 atoms, 180 k-points, light settings) to 14 s (12 atoms, 84 k-points, spin-polarised) on 4 vCPUs (AMD EPYC), summing to 2.5 min.", "r²SCAN+U single point, 13 runs (spin-polarised): from 7 s (24 atoms, 96 k-points, light settings) to 17 s (12 atoms, 8×8×8 k-mesh) on 16 vCPUs, summing to 2.2 min.", "r²SCAN+U search for the lowest filling of the orbitals, 3 runs (spin-polarised, light settings): from 8 s (24 atoms, 12 k-points) to 45 s (12 atoms, 3×3×3 k-mesh) on 4 vCPUs (AMD EPYC), summing to 95 s.", "r²SCAN+U relaxation, 3 runs (spin-polarised, 8 steps): from 16 s (12 atoms, 392 k-points) to 24 s (12 atoms, 192 k-points) on 16 vCPUs, summing to 57 s.", "r²SCAN+U single point with band energies, 3 runs (24 atoms, 180 k-points, spin-polarised): from 13 s (bands at 42 k-points) to 17 s (bands at 79 k-points) on 16 vCPUs (AMD EPYC), summing to 44 s.", "Together these used 80 vCPU-minutes."]}}